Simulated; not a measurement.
{"formula": "Ba5In4Te4S7", "space_group": "Imm2", "property": "large polarons", "method": {"name": "r²SCAN+rVV10, by Fröhlich's model and Feynman's solution of it, from the band masses, the Born charges and the vibrations at Γ, with the response to a field in r²SCAN", "program": "dft", "known_error": "In our tests on six simple semiconductors and halides, the electrons' coupling lay within 20% of the value that follows from measurements in five (listed by Devreese, arXiv:cond-mat/0004497) and was half of it in CuCl (whose measured phonon we took from memory), and holes, edges of d or f bands and compounds of Pb, Bi or Po weren't tested."}, "notes": ["Spin–orbit coupling is left out. Where an edge is made of the levels of In or Te, other than s levels, it can change that carrier's mass severalfold, and the other values change with the mass.", "Masses are in electron masses, at the polar phonons' energy from each band edge, and α is the Fröhlich coupling. The model leaves out short-range forces, which can trap a carrier whatever its α.", "Here k is in the reciprocal vectors of the cell that is given.", "The remaining notes are on the crystal's structure and ground state.", "The gap in r²SCAN+rVV10 is typically 20 to 30% too narrow, by our tests."], "values": {"electron_frohlich_coupling": 1.12, "electron_polaron_binding_meV": 25, "electron_polaron_mass_m_e": 0.29, "hole_frohlich_coupling": 2.78, "hole_polaron_binding_meV": 64, "hole_polaron_mass_m_e": null, "mean_longitudinal_polar_phonon_meV": 22}, "structure": {"cell": {"a": 4.391, "b": 39.104, "c": 7.361}, "sites": [["Ba", "2a", 0, 0, 0], ["Ba", "4d", 0, 0.1134, 0.1506], ["Ba", "4d", 0, 0.1846, 0.6505], ["In", "4d", 0, 0.302, 0.6298], ["In", "4d", 0, 0.4458, 0.0092], ["Te", "4d", 0, 0.0893, 0.6524], ["Te", "4d", 0, 0.2407, 0.0633], ["S", "2b", 0, 0.5, 0.1831], ["S", "4d", 0, 0.3418, 0.8835], ["S", "4d", 0, 0.3474, 0.3977], ["S", "4d", 0, 0.4476, 0.6744]], "relaxed_in": "r²SCAN+rVV10", "starting_structure": "a measured one from the Crystallography Open Database"}, "ground_state": {"method": "r²SCAN+rVV10", "program": "dft", "energy_above_hull_meV_per_atom": 1, "magnetic_order": "none"}, "notes_on_the_results": {"notes": ["ε∞ is 5.89 and ε₀ is 11.7, and 1/ε∞ − 1/ε₀, as a mean over directions, is 0.0851. The longitudinal polar modes that screen most lie between 8 and 40 meV. One mean stands for them only roughly.", "Electrons, at Γ: the conductivity mass is 0.23, and α uses ⟨√m⟩² = 0.25. Summed over the polar modes, α is 1.12, and with a mean phonon of 22 meV the length √(ħ/2mω) is 26.8 Å. The polaron is bound by 24.6 meV, and its mass is 0.29.", "Holes, at the zone-boundary point k = (0, 1, 0): the conductivity mass is 0.90, and α uses ⟨√m⟩² = 1.6. Summed over the polar modes, α is 2.78, and with a mean phonon of 22 meV the length √(ħ/2mω) is 10.2 Å. The polaron is bound by 64.1 meV, and its mass is 2.4. With the band's anisotropy, the coupling adds to the polaron's mass, to first order, as α = 4.60 would in a round band. By direction and band, the masses run from about 0.37 to 32 or more, so one mass stands for them only roughly. The band is no ellipsoid, and by a rough estimate its warping could change the polaron's mass by over a fifth. So the polaron's mass counts as no value.", "Each band within 0.12 eV of an edge is calculated out to 0.4 Å⁻¹ from it, and interpolated smoothly between the calculated directions. The conductivity mass is from the carriers' mean squared speed in those bands, by Boltzmann's weights. Their kT is set to two fifths of the phonons' energy, so that a parabolic band's current would be carried at that energy.", "For the coupling and the range of masses, a band is taken as a parabola in each direction, which understates α and the polaron's mass where it flattens further out. Where it doesn't reach the phonons' energy, the parabola is fitted where it comes nearest to that, and is rough. In the coupling, a split-off band counts by its Boltzmann factor at 300 K, or is left out if it's over 0.04 eV away and flat in some direction. A polaron's mass is the conductivity mass times the factor that Feynman's whole solution gives for the ellipsoid that best fits its band."]}, "run_times": {"this_property": ["r²SCAN+rVV10 finite-difference Γ-point phonons with their ground state (20 atoms, 40 k-points): 7.5 min on 16 vCPUs (AMD EPYC).", "r²SCAN DFPT permittivity and Born charges with their ground state (20 atoms, 40 k-points, 360-point k-mesh for the density and further k-points of its own for the field's response): 5.7 min on 16 vCPUs (Intel Xeon).", "r²SCAN+rVV10 single point with band energies, 3 runs (20 atoms, 36 k-points): from 37 s (bands at 56 k-points) to 1.9 min (bands at 169 k-points) on 16 vCPUs, summing to 3.1 min.", "Together these used 4.4 vCPU-hours."]}}